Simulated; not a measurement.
{"formula": "Mg5Ag2Ga2", "space_group": "C2/m", "property": "plasma frequency and Fermi velocity", "method": {"name": "r²SCAN", "program": "The DFT code and BoltzTraP2 26.3.1", "known_error": "In our tests on 28 metals, its plasma frequencies missed the measured ones by 13% in the median and were mostly too high, most of all in the magnets Fe and FeSn, at 1.7 and 2.6 times the measured."}, "notes": ["BoltzTraP2 interpolated the bands from 2684 irreducible k-points. The sums over the Fermi surface are at 300 K, without spin–orbit coupling. The plasma frequency is Drude's, unscreened. All electrons are taken to have one mean free path λ, which isn't calculated. Correlations that make electrons heavier are left out."], "structure": {"cell": {"a": 9.626, "b": 4.199, "c": 8.651, "beta": 96.29}, "sites": [["Mg", "2a", 0, 0, 0], ["Mg", "4i", 0.0714, 0, 0.6631], ["Mg", "4i", 0.3711, 0, 0.7912], ["Ag", "4i", 0.3222, 0, 0.1178], ["Ga", "4i", 0.227, 0, 0.4104]], "relaxed_in": "r²SCAN", "starting_structure": "a calculated one from the Alexandria database"}, "values": {"plasma_frequency_eV": 5.05, "rms_fermi_velocity_1e5_m_per_s": 8.39, "resistivity_times_mean_free_path_1e-16_ohm_m2": 17.3, "lowest_plasma_frequency_eV": 4.67, "highest_plasma_frequency_eV": 5.28, "resistivity_times_mean_free_path_along_best_axis_1e-16_ohm_m2": 15.4, "resistivity_times_mean_free_path_along_worst_axis_1e-16_ohm_m2": 20.0}, "ground_state": {"method": "r²SCAN", "program": "dft", "energy_above_hull_meV_per_atom": 75, "magnetic_order": "none"}, "notes_on_the_results": {"notes": ["The plasma frequency is 5.28 eV at 18° from c, 5.17 along b and 4.67 at 18° from the normal to the bc plane, with a root mean square of 5.05. On their own k-mesh, these sums have 0.27 states per eV and atom at the Fermi level.", "The resistivity times λ is 15.4 × 10⁻¹⁶ Ω m² at 19° from c, 17.2 along b and 20.0 at 19° from the normal to the bc plane, with a harmonic mean of 17.3."]}, "run_times": {"this_property": ["r²SCAN single point with band energies, 8 runs (9 atoms, 288 k-points): from 10 s (bands at 320 k-points) to 41 s (bands at 1,342 k-points) on 16 vCPUs, summing to 2.7 min.", "BoltzTraP2, band interpolation and Boltzmann transport, 4 runs (9 atoms, 5 bands): from 9 s (128 irreducible k-points) to 39 s (2,684 irreducible k-points) on 4 vCPUs (Intel Xeon), summing to 74 s.", "Together these used 48 vCPU-minutes."]}}